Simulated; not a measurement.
{"fragment": "Si(CH3)(OC(CF3)(CHC(CF3)(O)))", "formula": "SiC6H4O2F6", "face": "Ir(111)", "about": "Part of a network of reactions for the thermal atomic layer deposition of Ir on itself. The slab was cut from the crystal at rev-vdW-DF2's lattice (a = 3.859 Å), and is 11.1 Å thick, with its lowest 67% of atoms held. In rev-vdW-DF2's tests of this slab with Cl, CO and an adatom, a finer k-mesh than the energies' moved an energy of adsorption by up to 0.02 eV (1.0%), a wider cell (where the site was the same) by 0.05 eV (2.3%), and more held layers by 0.06 eV (2.9%), where the percentages are of those energies' mean size.", "method": "Plane-wave PAW DFT. rev-vdW-DF2 made the structures and vibrations, from starts that learned potentials proposed, and r²SCAN+rVV10, optB88-vdW and RPBE are single points on those structures. optB88-vdW is close kin to rev-vdW-DF2, so their agreement shows little, and RPBE has no dispersion, so it binds large fragments too weakly. A star marks what is adsorbed. Each fragment is alone in its cell on a clean face, where a film that grows is crowded and rough. Energies are electronic, with no zero-point energy unless they say so. The slab is Ir150, with its lowest 100 atoms held, in a cell of 1.61 nm² by 30 Å, with a dipole correction. Its k-mesh is 2×2 shifted for structures and 3×3 shifted for energies, which are extrapolated from a Gaussian smearing of 0.2 eV. Each energy had a search for lower electronic states. rev-vdW-DF2's also tested for a magnet, and the other methods have spin only where it found one. Free molecules and solids were relaxed in rev-vdW-DF2 too, in cells and meshes of their own, and each method has one cutoff for them and the slab. Atoms count as bonded within 1.22 times the sum of their covalent radii plus 0.1 Å, and hollows of different stacking aren't told apart. Wavenumbers are with the slab held still, so by the reduced mass the stretch of a bond to one of its atoms is too low, by up to about half where that atom is much the lighter.", "search": "The learned potential PET-MAD relaxed 112 starts, which were made by docking it at random sites. It then tried 96 changes to the lowest. Another learned potential relaxed 144 more starts. DFT relaxed 4 of the proposed structures.", "known_errors": ["Against 9 binding energies of H, O and small molecules on Ru, Rh and Ir, derived from measurements, the mean absolute error was 0.33 eV (29% of the mean size) in rev-vdW-DF2, 0.49 (43%) in r²SCAN+rVV10, 0.33 (29%) in optB88-vdW and 0.29 (25%) in RPBE. In rev-vdW-DF2, all of them were too strong. RPBE's error is mostly that of NH₃ and two alkanes, which it binds too weakly or not at all. In rev-vdW-DF2, 7 differences between them of over 0.2 eV (0.61 on average) were 25% off, and 100% had the right sign. So rev-vdW-DF2 missed our pass mark (0.2 eV and 25%, with differences under 50% off and 85% right in sign). Trends between faces are barely tested. No measured case had a halogen, a precursor or a large ligand, or was on Mo or a compound.", "A random 75 early fragments were searched again, about three times as hard and from another seed. In rev-vdW-DF2 that found a state over 0.1 eV lower (3% of a mean formation energy) in 6 of them, by at most 0.8 eV. The larger ones among them had had about 50 to 65 starts on PET-MAD, where later ones have 112."], "first_starts_that_became_something_else_on_PET-MAD": {"cyclo[C(CF3)CHC(CF3)OSi(CH3)O]*": 11, "cyclo[C(CF3)CH(C(CF3)(O))Si(CH3)O]*": 1, "cyclo[C(CF)CHC(CF3)OSi(CH3)O]* + 2 F*": 1, "Si(CH3)(OC(CF2)(CHC(CF3)(O)))* + F*": 1}, "formation_energy_eV": {"reaction": "6 CH4(g) + SiH4(g) + 2 H2O(g) + 6 HF(g) → Si(CH3)(OC(CF3)(CHC(CF3)(O)))* + 17 H2(g)", "rev-vdW-DF2": 6.12, "r²SCAN+rVV10": 6.19, "optB88-vdW": 5.92, "RPBE": 10.55, "range": "4.63 eV, 64% of their mean size (0.27 eV without RPBE)", "signs": "agree"}, "in_rev-vdW-DF2": {"bonded": "Si to 3 Ir; C to 1 Ir (×3); O to 1 Ir", "bonds_to_the_slab_Å": {"Si5–Ir(s)": [2.36, 2.42, 2.98], "C7–Ir(s)": [2.13], "C8–Ir(s)": [2.2], "C10–Ir(s)": [2.14], "O11–Ir(s)": [2.0]}, "own_bonds_Å": {"C1–Si5": 1.86, "Si5–O6": 1.68, "O6–C7": 1.41, "C7–C8": 1.53, "C8–C10": 1.52, "C10–O11": 1.39, "C10–C12": 1.56, "C12–F13": 1.35, "C12–F14": 1.36, "C12–F15": 1.35, "C7–C16": 1.55, "C16–F17": 1.37, "C16–F18": 1.35, "C16–F19": 1.35}, "bader_charge_e": 0.03, "bader_charges_e": {"C1": -0.73, "Si5": 2.25, "O6": -1.28, "C7": 0.43, "C8": -0.09, "C10": 0.45, "O11": -0.89, "C12": 1.75, "F13": -0.65, "F14": -0.62, "F15": -0.63, "C16": 1.72, "F17": -0.64, "F18": -0.61, "F19": -0.64}, "work_function_eV": {"clean": 5.75, "with_it": 5.79}, "d_band_centre_of_the_bonded_atoms_when_clean_eV": -2.13, "largest_move_of_a_slab_atom_Å": 0.13, "wavenumbers_cm-1": "46 67 70 78 89 98 101 110 129 140 173 180 212 233 244 262 296 316 324 339 404 427 467 488 513 526 540 553 586 655 669 695 708 724 743 776 808 829 923 926 982 1023 1048 1073 1082 1095 1105 1157 1170 1220 1252 1383 1385 2937 2939 3021 3029", "poses_and_their_eV_above_it_on_the_structures_mesh": [["Si to 3 Ir; C to 1 Ir (×3); O to 1 Ir", 0.0], ["Si to 3 Ir; O to 1 Ir (×2); C to 1 Ir (×2)", 0.08], ["Si to 3 Ir; C to 1 Ir (×2); O to 1 Ir", 0.1]], "structure_Å": "C1 0.00 0.00 3.41; H2 0.83 -0.62 3.03; H3 -0.62 -0.61 4.08; H4 0.40 0.85 3.97; Si5 -1.05 0.65 2.01; O6 -2.13 1.64 2.82; C7 -3.29 2.12 2.16; C8 -3.52 3.62 2.08; H9 -4.29 4.01 2.76; C10 -2.32 4.56 2.03; O11 -2.78 5.87 1.99; C12 -1.27 4.54 3.18; F13 -0.32 3.57 3.08; F14 -1.89 4.37 4.37; F15 -0.60 5.71 3.23; C16 -4.42 1.46 3.00; F17 -5.68 1.82 2.60; F18 -4.31 1.85 4.29; F19 -4.36 0.11 2.98; Ir(s) -3.11 1.65 0.09; Ir(s) -1.67 -0.72 0.11; Ir(s) -0.26 1.68 0.04; Ir(s) -4.40 3.98 0.10; Ir(s) -1.62 4.07 0.07; Ir(s) -3.02 6.39 0.07"}, "run_times": ["a search for a fragment's poses with the learned potential PET-MAD (169 atoms): 2,000 s on 16 vCPUs (AMD EPYC).", "relaxations with a learned potential, and not DFT (169 atoms): 39 s on one shared H100.", "rev-vdW-DF2 relaxation of a slab, 5 runs (150 to 169 atoms): 177 to 1,035 s each on 16 vCPUs (AMD EPYC, Intel Xeon).", "a run of the DFT code that needed more memory, 3 runs (150 to 169 atoms): 260 to 928 s each on 16 vCPUs (AMD EPYC, Intel Xeon).", "rev-vdW-DF2 single point on a slab, with a search for lower electronic states, 3 runs (150 to 169 atoms): 887 to 962 s each on 32 vCPUs (AMD EPYC, Intel Xeon).", "r²SCAN+rVV10 single point on a slab, with a search for lower electronic states, 2 runs (150 to 169 atoms): 475 to 1,246 s each on 16 vCPUs (AMD EPYC, Intel Xeon).", "optB88-vdW single point on a slab, with a search for lower electronic states, 2 runs (150 to 169 atoms): 189 to 289 s each on 16 vCPUs (AMD EPYC).", "RPBE single point on a slab, with a search for lower electronic states, 2 runs (150 to 169 atoms): 123 to 310 s each on 16 vCPUs (AMD EPYC, Intel Xeon).", "rev-vdW-DF2 single point on a slab, with a search for lower electronic states (150 atoms): 111 s on 16 vCPUs (AMD EPYC).", "rev-vdW-DF2 force constants of an adsorbate by finite differences in the DFT code, 4 runs (169 atoms): 1,562 to 3,061 s each on 16 vCPUs (AMD EPYC, Intel Xeon)."]}